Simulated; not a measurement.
{"defect": "O in place of N", "place": "in the electrode's outer plane at interface 1", "stack": "amorphous SiO₂ between TaN(001) electrodes with 4.0 more O per nm²", "series": ["The electrode's outermost N site at interface 1, in a stack of amorphous SiO₂ between TaN(001) electrodes with 4.0 more O per nm², by what takes it", "O in place of N, in a stack of amorphous SiO₂ between TaN(001) electrodes with 4.0 more O per nm², by its depth"], "model": "The clean cell has 281 atoms and an area of 126 Å², with sides of 11.2 and 11.2 Å. It repeats the electrode and the oxide with no vacuum, so it's a shorted capacitor with two interfaces, whose outer planes of metal are 19.9 Å apart. The electrode is 5 atomic planes of stoichiometric rock-salt TaN(001). It has r²SCAN's lattice. The oxide has 5 O atoms beyond its formula for each interface. The learned potential PET-MAD melted the oxide and cooled it over 19 ps to its bulk's density, with springs that kept the electrode whole, the silica fully bonded and the layers from mixing. r²SCAN took the lowest of 3 such stacks, tried 28 local disturbances on it (none of the last round lowered it by over 0.06 eV), and relaxed its atoms and period. It is one model, and a real interface has many structures. A barrier comes from a straight line through the oxide's inner potentials, extended towards the metal, though in a glass they can bend. ", "method": "Plane-wave PAW DFT, with waves that fade out about a cutoff of 510 eV and end at 561, a shifted 2×2×1 k-mesh and 0.2 eV of Gaussian smearing, extrapolated to none. The meta-GGA r²SCAN relaxed all the atoms. The screened hybrid HSE06, the meta-GGA LAK and the GGA PBEsol are single points on its structures. Each functional's last run had a search for lower electronic states, and a free spin unless a note says otherwise. A hybrid gives the oxide the widest gap of these, and is the least suited to the metal. The learned potential PET-MAD relaxed 11 starts at this site. r²SCAN relaxed 2 of the resulting forms. Before r²SCAN's lowest form was chosen, another learned potential relaxed 64 distortions of the best so far, which gave no new form to try. The lattice is the clean stack's. Every formation energy includes r²SCAN's step to a 4×4×1 mesh, which is −0.01 eV. The oxide's band edges are its bulk's in the same functional, lined up by the potential at its inner atoms. A glass's lie in the tails of its bands. The cell is neutral, so any charge on the defect comes from the electrodes, whose Fermi level sets it. Every value is for this cell's 8.0 × 10¹³ defects per cm², with no correction to a lone defect. Inside the oxide that density favours smaller charges, lowers a positive defect's levels and raises a negative one's. No value has vibrations or temperature.", "known_errors": "Against 10 measured barriers for electrons, in stacks with stoichiometric interfaces, HSE06 was 1.34 eV off on average (42% of their size), mostly too low. That failed our check, as it did no better between like cases than predicting no change. Against 8 measured barriers for electrons, in stacks with oxidised interfaces, HSE06 was 0.80 eV off on average (25% of their size), mostly too low. That failed our check, as it did no better between like cases than predicting no change. A defect's shift of the barrier had the measured sign in 9 of 9 cases in HSE06, as a median over sites, though 7 of those medians were under 0.1 eV. No formation energy or size of a shift was checked. Where this model's barriers differ from a real gate's, a defect inside the oxide can take another charge there, and its energy differs by about its charge times that. In r²SCAN, doubling the cell's area (at one k-point) lowered the formation energies of charged defects inside the oxide by 0.07 to 0.21 eV in HfO₂ (four cases, averaging 3.5% of their mean size) and by 0.4 to 0.5 eV in SiO₂ (three, 23%). It moved two in amorphous Al₂O₃ by −0.1 and +0.7 eV, the second of which had rebuilt the small cell's glass, and two at an interface by up to 0.06 eV. A harder search, from other random starts, agreed within 0.02 eV in 22 of 23 sampled cases, and lowered one O vacancy in a glass by 1.4 eV (23%). Both used only PET-MAD. Further starts from another learned potential lowered 5 of 50 cases by over 0.1 eV, by a median of 0.4 eV (19%) and up to 4.8, and the method says whether this case had those. No search annealed, so a lower form can still be missed, above all in a glass.", "conventions": "A formation energy exchanges atoms with O₂ molecules and N₂ molecules. Edges and peaks count from the Fermi level, and the near atoms' places from the defect, with z rising through the oxide from interface 1 to 2. The barrier runs from the Fermi level to the oxide's conduction edge. The bands' shift fades towards a far electrode because the two are shorted. The barrier's shift follows that of the bands back to the nearer interface, and a positive one raises the electrode's effective work function.", "the_site_in_the_clean_stack_in_r²SCAN": [{"atom": "N105", "bonds_angstrom": ["Ta 2.14", "Ta 2.20", "Ta 2.23", "Ta 2.27", "Ta 2.30"], "bader_charge": -1.75}], "formation_energy_eV": {"HSE06": -1.81, "LAK": -1.82, "r²SCAN": -1.83, "PBEsol": -1.64}, "electron_barrier_of_the_clean_interface_eV": {"HSE06": 3.34, "LAK": 2.73, "r²SCAN": 3.01, "PBEsol": 2.63}, "shift_of_that_barrier_eV": {"HSE06": -0.06, "LAK": -0.04, "r²SCAN": -0.04, "PBEsol": -0.04}, "agreement_of_the_functionals": {"formation_energy": "the same sign in all, with a spread of 0.19 eV, or 11% of its mean size", "shift_of_the_barrier": "the same sign in all, with a spread of 0.02 eV"}, "relaxed_structure": {"r²SCAN": {"bonds_angstrom": {"O282": {"Ta81": 2.18, "Ta110": 2.28, "Ta109": 2.3, "Ta123": 2.43, "Ta130": 2.59}}, "largest_move_of_a_host_atom_angstrom": {"within 5 Å": 0.24, "beyond": 0.12}, "near_atoms_angstrom": {"O282": [0.0, 0.0, 0.0], "Ta81": [0.01, -0.02, -2.18], "Ta110": [-2.23, -0.49, 0.1], "Ta109": [0.66, -2.19, 0.25], "Ta123": [-0.35, 2.37, 0.36], "Ta130": [2.48, 0.71, 0.18], "O240": [-0.1, 1.76, 2.27], "N103": [2.11, 0.4, -1.92], "N79": [0.41, -2.16, -1.9], "N89": [-0.33, 2.18, -1.9], "N80": [-2.17, -0.2, -2.06], "N107": [-1.62, -2.53, 0.08], "N120": [-2.41, 1.79, 0.25], "N115": [2.68, -1.53, 0.07], "O218": [-2.36, -0.53, 1.97], "O276": [0.33, -2.3, 2.14], "N111": [1.9, 2.71, 0.2]}}}, "electrons": {"HSE06": {"oxide_edges_nearest_the_defect_in_the_clean_stack_eV": {"valence": -4.13, "conduction": 3.34}, "bader_charges": {"O282": -1.42, "Ta81": 1.94, "Ta110": 2.4, "Ta109": 2.38, "Ta123": 2.2, "Ta130": 2.48}, "their_changes_from_the_clean_stack": {"Ta81": 0.1, "Ta110": 0.08, "Ta109": -0.07, "Ta123": -0.08, "Ta130": -0.07}, "spin_on_the_near_atoms_muB": 0.0, "shift_of_the_oxide's_bands_eV_by_distance_from_that_interface": {"4 Å": -0.07, "7 Å": -0.05, "10 Å": -0.04, "13 Å": -0.03, "16 Å": -0.02}}, "LAK": {"oxide_edges_nearest_the_defect_in_the_clean_stack_eV": {"valence": -3.49, "conduction": 2.73}, "bader_charges": {"O282": -1.43, "Ta81": 2.0, "Ta110": 2.46, "Ta109": 2.43, "Ta123": 2.26, "Ta130": 2.53}, "their_changes_from_the_clean_stack": {"Ta81": 0.09, "Ta110": 0.07, "Ta109": -0.09, "Ta123": -0.09, "Ta130": -0.07}, "spin_on_the_near_atoms_muB": 0.0, "shift_of_the_oxide's_bands_eV_by_distance_from_that_interface": {"4 Å": -0.05, "7 Å": -0.03, "10 Å": -0.03, "13 Å": -0.02, "16 Å": -0.01}}, "r²SCAN": {"oxide_edges_nearest_the_defect_in_the_clean_stack_eV": {"valence": -3.36, "conduction": 3.01}, "bader_charges": {"O282": -1.4, "Ta81": 1.91, "Ta110": 2.36, "Ta109": 2.35, "Ta123": 2.17, "Ta130": 2.42}, "their_changes_from_the_clean_stack": {"Ta81": 0.1, "Ta110": 0.08, "Ta109": -0.08, "Ta123": -0.08, "Ta130": -0.07}, "spin_on_the_near_atoms_muB": 0.0, "shift_of_the_oxide's_bands_eV_by_distance_from_that_interface": {"4 Å": -0.05, "7 Å": -0.03, "10 Å": -0.03, "13 Å": -0.02, "16 Å": -0.01}}, "PBEsol": {"oxide_edges_nearest_the_defect_in_the_clean_stack_eV": {"valence": -3.0, "conduction": 2.63}, "bader_charges": {"O282": -1.33, "Ta81": 1.82, "Ta110": 2.23, "Ta109": 2.23, "Ta123": 2.06, "Ta130": 2.28}, "their_changes_from_the_clean_stack": {"Ta81": 0.09, "Ta110": 0.08, "Ta109": -0.06, "Ta123": -0.06, "Ta130": -0.06}, "spin_on_the_near_atoms_muB": 0.0, "shift_of_the_oxide's_bands_eV_by_distance_from_that_interface": {"4 Å": -0.05, "7 Å": -0.03, "10 Å": -0.03, "13 Å": -0.02, "16 Å": -0.01}}}, "run_times": ["search of the defect's forms with the learned potential PET-MAD (281 atoms): 195 s on 16 vCPUs (Intel Xeon).", "relaxation with r²SCAN, 3 runs (281 atoms): 135 to 509 s each on 16 vCPUs (AMD EPYC).", "single point with r²SCAN, 4 runs (281 atoms): 293 to 1,766 s each on 32 vCPUs (AMD EPYC, Intel Xeon).", "relaxations with a learned potential, and not DFT (281 atoms): 24 s on one shared H100.", "single point with HSE06, 2 runs (281 atoms): 192 to 239 s each on one H200.", "single point with LAK, 2 runs (281 atoms): 858 to 1,392 s each on 32 vCPUs (AMD EPYC).", "single point with PBEsol, 2 runs (281 atoms): 390 to 719 s each on 32 vCPUs (AMD EPYC)."]}